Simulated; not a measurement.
{"conductor": "CoSi2 (fluorite)", "boundary": "Σ11 (113)[1-10] symmetric tilt boundary", "disorientation_deg": 50.5, "guest": "Ru in place of Si", "series": ["The resistance that guests add to the Σ11 (113)[1-10] symmetric tilt boundary of CoSi2 (fluorite)", "The resistance that Ru adds to conductors' grain boundaries"], "method": "Landauer transmission at zero bias between two semi-infinite perfect crystals, from plane-wave PAW DFT in our DFT code, in r²SCAN, PBEsol and LAK (the meta-GGA of Lebeda, Aschebrock and Kümmel), all on one structure. The junction's potential comes from a slab of 181 atoms, with about 15 Å or more of each crystal, k-points that span 38 Å or more, a Gaussian smearing of 0.1 eV and no search for lower electronic states. Each crystal's potential comes from a bulk run of its own. The plane waves fade out smoothly around 510 eV in r²SCAN, 390 eV in PBEsol and 570 eV in LAK. The conductance per area, G, is averaged over the electrons' energies at 300 K, with the atoms at rest, and is summed over 441 inequivalent k-points in r²SCAN, which the program refined. With G₁ and G₂ the perfect crystals' ballistic conductances, the specific resistance is 1/G − (1/G₁ + 1/G₂)/2, a formula that takes the arriving electrons' directions to be randomised. 1 fΩ m² is 10⁻¹⁵ Ω m². Those sizes and methods are of the cell with 2.13 guests per nm². The clean boundary has the same cutoffs, in its own repeat.", "structure_found_by": "The clean boundary is flat, ordered and at 0 K. 2,272 trials on interatomic potentials, ranked by the learned potential PET-MAD, proposed its forms, at the crystal's own composition. r²SCAN relaxed the best in a periodic bicrystal, whose boundaries are about 12 Å apart, and this is the lowest that ended soundly, or the simplest that ties with it. It was then set between two perfect crystals at r²SCAN's lattice, which were held at the offset of that bicrystal's grains, and r²SCAN relaxed the 18 Å between them again, in a slab with about 7 Å or more of each. At 1.07 guests per nm², a learned potential proposed the guest's sites, r²SCAN relaxed 7 of them, and the lowest sound one was taken. Each denser cell starts from that site in a smaller repeat, with no new search, so it needn't be the lowest form at its coverage, and whether it would form wasn't calculated. Every cell was relaxed as a bicrystal with guests at one of its two boundaries, whose grains could part and slide, and then between perfect crystals as the clean one was. The guests are an ordered array, and not a random one. The dilute guest had no moment over 0.1 μB, so no cell has spin.", "tests": "On 15 ordered grain boundaries in 11 conductors, 25 Å of each crystal in the slab changed the resistance by at most 0.5%. Relaxing a region about 10 Å thicker around each of those boundaries changed its resistance by at most 2%. As a second code, SIESTA with TBtrans repeated 200 of our smaller ordered boundaries in PBEsol, on the same structures and by the same formula. Of those, 95 had a guest, and 183 were drawn at random. It gave no result on 2 more. Our DFT code's whole resistance differed from SIESTA's by a median 1.3%, and by at most 20%. In seven null tests, in which the guest was the host's own atom in a shaken supercell, the resistance came within 1.5% of the clean boundary's, and our margin for a real change is twice that. Without the refined run, what the guests add in the main method moved by a median 0.2% of the clean boundary's resistance, and by at most 3%, in 51 cells of 19 cases. A null test at copper's coherent twin was then 3.6% off, so without that run the margin is 7% at a boundary that reflects under a tenth.", "lab_check": "We found no usable measurement of what a known amount of an impurity adds to a boundary's resistance. On elemental metals' clean boundaries this method missed its lab check, as in earlier studies, since real polycrystals resisted up to several times as much.", "the_dilute_site": {"about": "In r²SCAN, PBEsol and RPBE, on r²SCAN's structures, scaled to each method's lattice, at a fixed length and at 0 K. A negative energy favours the boundary over the guest's lowest such site in the bulk. In 20 tests, twice the area moved such an energy by about 0.04 eV on average (3 to 6% of the mean size), and by 0.2 eV at most. The lab check above isn't of these energies.", "sort": "in place of Si", "distance_from_the_boundary's_plane_A": 1.12, "segregation_energy_eV": {"r²SCAN": -1.0, "PBEsol": -1.18, "RPBE": -1.0}}, "by_coverage": [{"guests_per_nm2": 1.07, "guests'_spacing_along_their_rows_and_between_those_A": [8.4, 11.1], "doubts": ["Some of these results are doubtful; see the notes after them."], "results": {"r²SCAN": {"specific_resistance_fOhm_m2": 1.98, "conductance_per_fOhm_m2": 0.3096, "perfect_crystal's_ballistic_conductance_per_fOhm_m2": 0.802, "percent_of_channels_reflected": 61.4, "program's_estimate_of_the_k_sum's_error_in_the_conductance_percent": 0.6}, "PBEsol": {"specific_resistance_fOhm_m2": 1.89, "conductance_per_fOhm_m2": 0.3199, "perfect_crystal's_ballistic_conductance_per_fOhm_m2": 0.811, "percent_of_channels_reflected": 60.5, "program's_estimate_of_the_k_sum's_error_in_the_conductance_percent": 0.6}, "LAK": {"specific_resistance_fOhm_m2": 2.05, "conductance_per_fOhm_m2": 0.3022, "perfect_crystal's_ballistic_conductance_per_fOhm_m2": 0.794, "percent_of_channels_reflected": 61.9, "program's_estimate_of_the_k_sum's_error_in_the_conductance_percent": 0.6}}, "clean_boundary's_specific_resistance_fOhm_m2": {"r²SCAN": 1.99, "PBEsol": 1.87, "LAK": 2.06}, "added_resistance_fOhm_m2": {"r²SCAN": 0.0, "PBEsol": 0.02, "LAK": -0.01}, "added_as_percent_of_the_clean": {"r²SCAN": 0, "PBEsol": 1, "LAK": -1}, "agreement": "The change is within our margin of 3% in every method.", "in_r²SCAN": {"guest's_neighbours_within_1.25_times_its_shortest_bonds_A": {"Si": [2.4, 2.41, 2.41, 2.43, 2.46, 2.46, 2.8], "Co": [2.69, 2.7, 2.75, 2.83, 2.85]}, "widening_over_the_clean_boundary_A": -0.03, "grains'_slide_from_the_start_A": 0.01, "largest_change_in_a_distance_under_3.5_A_from_the_start_A": 0.01, "guest's_Bader_charge_e": "left out, as the program doubted its basins"}, "notes_on_the_results": {"doubts": ["In r²SCAN and PBEsol and LAK this cell or the clean one lacks the second, refined self-consistent run, so their difference is less sure."]}}, {"guests_per_nm2": 2.13, "guests'_spacing_along_their_rows_and_between_those_A": [6.5, 7.2], "doubts": ["Some of these results are doubtful; see the notes after them."], "results": {"r²SCAN": {"specific_resistance_fOhm_m2": 1.96, "conductance_per_fOhm_m2": 0.3118, "perfect_crystal's_ballistic_conductance_per_fOhm_m2": 0.802, "percent_of_channels_reflected": 61.1, "program's_estimate_of_the_k_sum's_error_in_the_conductance_percent": 0.6}, "PBEsol": {"specific_resistance_fOhm_m2": 1.86, "conductance_per_fOhm_m2": 0.3229, "perfect_crystal's_ballistic_conductance_per_fOhm_m2": 0.81, "percent_of_channels_reflected": 60.1, "program's_estimate_of_the_k_sum's_error_in_the_conductance_percent": 0.7}, "LAK": {"specific_resistance_fOhm_m2": 2.03, "conductance_per_fOhm_m2": 0.3037, "perfect_crystal's_ballistic_conductance_per_fOhm_m2": 0.795, "percent_of_channels_reflected": 61.8, "program's_estimate_of_the_k_sum's_error_in_the_conductance_percent": 0.7}}, "clean_boundary's_specific_resistance_fOhm_m2": {"r²SCAN": 1.99, "PBEsol": 1.87, "LAK": 2.06}, "added_resistance_fOhm_m2": {"r²SCAN": -0.03, "PBEsol": -0.01, "LAK": -0.03}, "added_as_percent_of_the_clean": {"r²SCAN": -1, "PBEsol": -1, "LAK": -1}, "agreement": "The change is within our margin of 3% in every method.", "in_r²SCAN": {"guest's_neighbours_within_1.25_times_its_shortest_bonds_A": {"Si": [2.4, 2.41, 2.43, 2.43, 2.44, 2.48, 2.8], "Co": [2.69, 2.69, 2.74, 2.82, 2.83]}, "widening_over_the_clean_boundary_A": -0.08, "grains'_slide_from_the_start_A": 0.01, "largest_change_in_a_distance_under_3.5_A_from_the_start_A": 0.3, "guest's_Bader_charge_e": -0.81}, "notes_on_the_results": {"doubts": ["In r²SCAN and PBEsol and LAK this cell or the clean one lacks the second, refined self-consistent run, so their difference is less sure."]}}], "the_boundary": {"about": "In r²SCAN, for the clean boundary in the periodic bicrystal. A bond joins unlike atoms within 2.88 Å. An atom is disturbed if its neighbours lie, as a root mean square, over a tenth of the shortest bond from their places in either grain.", "lattice_constants_A": [5.316, 5.316, 5.316], "energy_J_m2": 1.024, "excess_volume_A3_per_A2": 0.06, "repeat's_area_A2": 46.9, "the_boundary's_plane_is": "no mirror or glide plane", "disturbed_atoms_per_nm2": 44.8, "net_bonds_missing_per_nm2": -2.1, "shortest_distances_A": {"bicrystal": {"Co–Co": 2.54, "Co–Si": 2.19, "Si–Si": 2.24}, "bulk": {"Co–Co": 3.76, "Co–Si": 2.3, "Si–Si": 2.66}}}, "structure_at_2.13_guests_per_nm2": {"guest's_place_among_the_atoms_between_counted_from_0": 32, "repeat_in_the_plane_A": [[7.5173, 0.0, 0.0], [1.8793, 6.233, 0.0]], "lower_crystal": {"fills_the_heights_below_A": 2.794, "vectors_A": [[-3.7587, 0.0, 0.0], [1.8793, -6.233, 0.0], [1.8793, -2.8332, 1.6027]], "atoms_A": [["Co", 1.879, 0.629, 0.39], ["Si", 1.879, 1.763, 2.394], ["Si", 1.879, 4.029, 6.4]]}, "atoms_between_A": [["Si", 3.76, 3.461, 3.202], ["Si", 7.516, 3.459, 3.202], ["Co", 7.516, 1.185, 3.591], ["Co", 3.76, 1.188, 3.589], ["Si", 5.639, 5.152, 4.006], ["Si", 1.879, 5.152, 4.006], ["Si", 5.636, 0.617, 4.778], ["Si", 1.881, 0.61, 4.764], ["Co", 3.764, 4.589, 5.227], ["Co", 7.512, 4.589, 5.225], ["Si", 7.51, 2.319, 5.588], ["Si", 3.765, 2.32, 5.587], ["Si", 1.881, 4.03, 6.416], ["Si", 5.637, 4.021, 6.458], ["Co", 1.882, 1.723, 6.753], ["Co", 5.635, 1.728, 6.784], ["Si", 7.51, 5.712, 7.214], ["Si", 3.766, 5.714, 7.228], ["Si", 7.516, 1.182, 7.981], ["Si", 3.76, 1.176, 7.993], ["Co", 1.874, 5.177, 8.477], ["Co", 5.643, 5.174, 8.521], ["Si", 1.89, 2.861, 8.678], ["Si", 5.634, 2.795, 8.788], ["Si", 7.527, 4.623, 9.584], ["Si", 3.749, 4.698, 9.654], ["Co", 7.605, 2.352, 9.955], ["Co", 3.677, 2.354, 9.967], ["Si", 7.355, 0.136, 10.527], ["Si", 3.938, 0.113, 10.556], ["Co", 1.875, 4.074, 10.804], ["Si", 1.881, 1.54, 10.919], ["Ru", 5.641, 3.903, 10.949], ["Co", 7.559, 5.669, 12.034], ["Co", 3.702, 5.612, 12.097], ["Si", 7.648, 3.268, 12.11], ["Si", 3.632, 3.258, 12.112], ["Si", 5.649, 1.732, 12.71], ["Si", 1.875, 1.43, 13.189], ["Si", 5.681, 6.063, 13.445], ["Si", 9.341, 6.12, 13.513], ["Co", 3.774, 2.129, 14.033], ["Co", 7.51, 2.174, 14.047], ["Si", 7.527, 4.482, 14.334], ["Si", 3.748, 4.467, 14.338], ["Si", 5.633, 2.719, 15.224], ["Si", 1.889, 2.756, 15.287], ["Co", 5.642, 5.015, 15.497], ["Co", 1.875, 5.021, 15.529], ["Si", 7.505, 1.037, 16.038], ["Si", 3.768, 1.028, 16.037], ["Si", 7.511, 5.572, 16.775], ["Si", 3.763, 5.572, 16.77], ["Co", 5.634, 1.605, 17.237], ["Co", 1.881, 1.601, 17.234], ["Si", 5.638, 3.893, 17.561], ["Si", 1.877, 3.898, 17.585], ["Si", 7.517, 2.184, 18.416], ["Si", 3.756, 2.185, 18.418], ["Co", 3.76, 4.452, 18.783], ["Co", 7.514, 4.452, 18.788], ["Si", 5.638, 0.477, 19.227], ["Si", 1.878, 0.478, 19.226], ["Si", 5.635, 5.015, 19.998], ["Si", 1.88, 5.016, 19.998], ["Co", 7.516, 1.049, 20.415], ["Co", 3.758, 1.049, 20.415], ["Si", 3.758, 3.32, 20.804], ["Si", 7.515, 3.32, 20.803]], "upper_crystal": {"fills_the_heights_above_A": 21.21, "vectors_A": [[3.7587, 0.0, 0.0], [-1.8793, 6.233, 0.0], [-1.8793, 2.8332, 1.6027]], "atoms_A": [["Co", 7.516, 5.589, 12.395], ["Si", 7.516, 4.455, 14.399], ["Si", 7.516, 2.189, 18.405]]}}, "run_times": ["r²SCAN relaxation between two leads, in our DFT code (121 atoms): 16 s on one H200.", "r²SCAN relaxation of a bicrystal and its third vector, in our DFT code, 2 runs (90 to 180 atoms): 45 to 104 s each on 32 vCPUs (AMD EPYC).", "r²SCAN relaxation of a bicrystal and its third vector, in our DFT code, 2 runs (90 to 180 atoms): 11 to 14 s each on one H200.", "r²SCAN relaxation between two leads, in our DFT code, 2 runs (121 to 242 atoms): 96 to 354 s each on 32 vCPUs (AMD EPYC, Intel Xeon).", "r²SCAN transmission in our DFT code (362 atoms): 447 s on one H100.", "PBEsol transmission in our DFT code (362 atoms): 312 s on one H100.", "LAK transmission in our DFT code (362 atoms): 434 s on one H100.", "r²SCAN transmission in our DFT code, 2 runs (181 atoms): 1,387 to 1,516 s each on 32 vCPUs (AMD EPYC).", "PBEsol transmission in our DFT code, 2 runs (181 atoms): 958 to 5,811 s each on 32 vCPUs (AMD EPYC, Intel Xeon).", "LAK transmission in our DFT code, 2 runs (181 atoms): 3,809 to 4,948 s each on 32 vCPUs (AMD EPYC, Intel Xeon)."]}